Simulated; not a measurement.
{"formula": "LaCo4", "space_group": "I4/mmm", "property": "orbital make-up of the electronic states", "method": {"name": "r²SCAN, with Löwdin's projections of the states", "program": "our DFT code", "known_error": "In our tests on 61 crystals, our DFT code and VASP agreed within 0.05 eV on a centre and 1 point on a share nine times in ten, but another choice of orbitals often changes a share by 10 to 60% of itself, and typically moves a centre by 0.1 eV, or by 0.3 for an early metal's d and 0.7 for a metal's p."}, "notes": ["Our DFT code projects the states on free atoms' orbitals, made orthogonal by Löwdin's method, and our own script averages over energy, so counts and shares are approximate.", "A shell's centre is the mean energy of the middle 80% of its filled states, over all its element's atoms, and its marks are the means around their 10% and 90% points. Its count includes its share of the bonds, so a formally empty shell has one too.", "Energies are from the Fermi level, and states are counted down to −12 eV, or −17 for La 5d. A shell may have gaps between its marks, so its centre is a mean and needn't be a level. Weight in a distant band can pull a mark far out, and the centre too.", "Densities of states are of both spins, and are converged to about 5%, except beside narrow peaks and in dips. Those at the Fermi level are averaged over about 0.1 eV, so beside a steep edge they take in its tail.", "The rest of the states lies in shells that aren't named, such as most elements' outer s, or in no orbital, as between the atoms. Most metals' empty p shells aren't projected on, so their neighbours' counts and shares take in part of that weight.", "The d shell of La is wide enough to take in part of the neighbours' states, so its weight in the filled states and at the Fermi level can be too high.", "The f shell of La is empty in the free atom, so its count is mixed in from other states, and its weight in the filled states and at the Fermi level depends much on the projection.", "The remaining notes are on the crystal's structure and ground state.", "r²SCAN puts the magnetic metals Cr, Fe and Co too low in energy beside many of their compounds, so one that has been made can seem unstable, most of all where that element is among its competing phases.", "r²SCAN can give a metal moments that are too large, or that the real one lacks, and can choose the wrong order."], "structure": {"cell": {"a": 4.045, "c": 9.76}, "sites": [["La", "2a", 0, 0, 0], ["Co", "4d", 0, 0.5, 0.25], ["Co", "4e", 0, 0, 0.3707]], "relaxed_in": "r²SCAN", "starting_structure": "a calculated one from the Alexandria database"}, "values": {"filled_shells": {"La 5d": {"electrons_per_atom": 2.5, "centre_eV": -2.57, "lower_mark_eV": -5.0, "upper_mark_eV": -0.5}, "La 4f": {"electrons_per_atom": 0.2, "centre_eV": -1.86, "lower_mark_eV": -4.0, "upper_mark_eV": -0.3}, "Co 3d": {"electrons_per_atom": 7.7, "centre_eV": -2.8, "lower_mark_eV": -4.4, "upper_mark_eV": -1.2}}, "states_at_the_fermi_level_per_eV_per_atom": 0.67, "mean_states_per_eV_per_atom_in_ranges_from_the_fermi_level": {"−1.5 to 0 eV": 0.81, "−0.3 to 0 eV": 0.57, "0 to 0.3 eV": 0.9, "0 to 1.5 eV": 1.18}, "shares_at_the_fermi_level_percent": {"Co 3d": 69, "La 5d": 13, "La 4f": 2, "the rest": 15}, "states_at_the_fermi_level_per_eV_per_atom_of_its_element": {"La 5d": 0.44, "La 4f": 0.072, "Co 3d": 0.58}}, "ground_state": {"method": "r²SCAN", "program": "our DFT code", "energy_above_hull_meV_per_atom": 87, "magnetic_order": "ferromagnetic"}, "notes_on_the_results": {"notes": ["Within 1.5 eV of the Fermi level the density of states, per eV and atom and averaged over about 0.1 eV, is highest (2.01) at +0.85 eV. It stays above half of that from +0.28 to +1.23 eV. Within 1.5 eV of the Fermi level it is lowest (0.54) at −0.15 eV."]}, "run_times": {"this_property": ["Our DFT code, r²SCAN single point with density of states (5 atoms, 10×10×10 k-mesh, 18×18×18 k-mesh for the density of states, spin-polarised): 62 s on 16 vCPUs (Intel Xeon)."]}}